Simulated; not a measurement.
{"formula": "CaWO4", "space_group": "I4_1/a", "property": "the elastic constants, and the bulk, shear and Young's moduli", "method": {"name": "small strains, starting from the crystal as relaxed in r²SCAN", "program": "VASP 6.6.1", "run_in": "r²SCAN", "as_run": ["VASP strained the relaxed crystal, in r²SCAN."], "in_general": "The cell is strained slightly along each independent direction, its atoms are relaxed, and the elastic constants are read from the stresses, in the ground state's own method and magnetic order. The moduli are Hill's means for a dense polycrystal at 0 K. They say how a perfect crystal gives at first, and nothing of when it yields or breaks. Our DFT code, VASP or ABINIT gives the forces and stresses, and our own scripts fit the constants to them. Outside our DFT code they also relax the atoms, and they correct VASP's stress for its cutoff."}, "notes": ["VASP strained the relaxed crystal, in r²SCAN."], "values": {"bulk_modulus_in_GPa": 84, "shear_modulus_in_GPa": 38, "Young's_modulus_in_GPa": 99}, "structure": {"origin_choice": 2, "cell": {"a": 5.24, "c": 11.345}, "sites": [["Ca", "4a", 0, 0.25, 0.125], ["W", "4b", 0, 0.25, 0.625], ["O", "16f", 0.1549, 0.009, 0.711]], "relaxed_in": "r²SCAN", "starting_structure": "a measured one from the Crystallography Open Database"}, "notes_on_the_results": {"notes": ["Elastic constants in GPa (atoms relaxed under strains of about 1%, x along a and y in the plane of a and b): C₁₁ = 152, C₁₂ = 66.5, C₁₃ = 48.2, C₃₃ = 134, C₄₄ = 33.5, C₆₆ = 41.7, C₁₆ = −18.9.", "A polycrystal, by Hill's mean: bulk modulus 84.5 GPa, shear modulus 38.0 GPa, Young's modulus 99.1 GPa, Poisson's ratio 0.30."]}, "run_times": {"this_calculation": ["The learned potential PET-OMat, finite-difference Hessian to precondition DFT's relaxation, 5 runs (12 atoms): 10 to 16 s each on 4 vCPUs (AMD EPYC), summing to 71 s.", "VASP, r²SCAN relaxation in a fixed cell for the elastic constants, 5 runs (12 atoms, 128 k-points): from 3.1 min (3 steps) to 9.9 min (5 steps) on 16 vCPUs, summing to 35 min.", "Together these used 9.5 vCPU-hours."]}}